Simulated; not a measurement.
{"material": "amorphous SiO₂/largely crystalline HfO₂ with an oxide layer of 75% La and 25% Sm", "family": "dipole layers between amorphous silica and largely crystalline hafnia", "design": {"dopant": "La", "codopant": "Sm", "share": 25}, "added_cations_1e14_per_cm2": {"La": 5.44, "Sm": 1.81}, "method": "Learned potentials made this structure. NEP89 quenched the two films, and PET-MAD relaxed them, and then, with every mass set to 25 u, melted the middle of the stack at 5000 K, held it at 3200 K for 4.5 ps, cooled it to 1400 K in 9 ps and then to 100 K, and relaxed it. r²SCAN in our DFT code at 500 eV (PAW, Γ point, dipole correction) then relaxed it for up to 12 steps, towards 0.12 eV/Å. Atoms tagged 0 stayed where the potentials put them, and those tagged 2 moved as one body. The undoped stacks' and crystalline oxides' values were calculated beforehand in our DFT code, with the same PAW files. A threshold shift is the vacuum step of a blank, which is the same stack with a layer of HfO₂, less this stack's. The learned potential is poor for open 4f shells, so it melted Y in place of Sm, and only the DFT relaxation tells the two apart. There Sm is trivalent, with its 4f electrons held in the core, so their levels are left out of the gap.", "check_against_measurements": "This method missed its check: for six elements, differences between mean shifts were 0.32 V off, where 0.25 was allowed and predicting no change gives 0.44. That supports a large change's direction, and not its size. The other quantities are unchecked. No measured shift was compared for Sm.", "limits": "There is no silicon channel, gate metal or fixed charge, and the layer was put at the interface by hand. The potentials have no explicit long-range electrostatics. PET-MAD's energies favour large dipoles more than r²SCAN's do, so it probably exaggerates differences between layers. The slab's free faces can set its gap. The melt's height is fixed by an assumed volume for each oxide, which the added thickness mostly repeats.", "note": "This is one small glass. Its step scatters from glass to glass by 0.6 to 1.2 V, depending on the layer, so only the mean of many is a prediction. A state's shares are as our DFT code divides it among the atoms, and another division would give other shares.", "caution": "Some of these results are doubtful; see the notes after them.", "zero_of_the_shifts": "The blank only adds HfO₂ to HfO₂, which should shift nothing, yet its vacuum step lies 0.26 ± 0.05 V from that of the stack with no layer, for an unknown cause. So the zero of these shifts is unsure by about that much, and those from the blank were mostly more negative than the measured ones.", "threshold_shift_of_all_cells_V": {"mean": -0.629, "standard_error": 0.072, "cells": 127, "mean_from_the_stack_with_no_layer": -0.373}, "r2SCAN": {"vacuum_step_hafnia_less_silica_eV": -1.542, "slab_gap_eV": 3.892, "highest_filled_state_shares": {"O": 0.94, "Si": 0.03, "Hf": 0.0, "Sm": 0.02, "La": 0.01}, "lowest_empty_state_shares": {"O": 0.41, "Si": 0.0, "Hf": 0.59, "Sm": 0.0, "La": 0.0}, "threshold_shift_V": 0.574, "largest_force_left_eV_per_angstrom": 0.067, "dopants": {"La": {"effective_coordination_number": 5.05, "oxygen_bond_angstrom": 2.42, "share_of_its_oxygens_on_Si": 0.44, "share_of_its_oxygens_on_Hf": 0.67}, "Sm": {"effective_coordination_number": 5.74, "oxygen_bond_angstrom": 2.356, "share_of_its_oxygens_on_Si": 0.5, "share_of_its_oxygens_on_Hf": 0.5}}, "Si_O_Si_bridges": 41, "oxygens_on_one_Si": 14, "O_O_bonds": 0}, "structure_from_the_learned_potentials": {"cell_angstrom": [10.5, 10.5, 30.0], "elements": "O O O Si O O Si O O Si Si Si O O Si Si O Si O Si O Si Si Si O O Si O Si O O O Si Si O O Si O O Si O O Si O O O O O O O O O O Si O Si Si O O Si O O O O O O O O Si O O O O Hf Hf O O O O O O O O Hf Hf O O Hf O O O Hf O O O O Hf Hf O O O O Hf O Hf O O O Hf O Hf Hf O O O O O Hf Hf Hf O O O Hf Hf O O Hf O Hf O O O Hf O Hf O O O O Hf O Hf O O O O O Sm Sm La La La O La O O O O La O O La O", "tags": "01101111001111000100001000001101110101111011110100001100111001111000101021211221222121121211111111222211122221221211122112212211122222112112221111111111111111111111", "positions_angstrom": [[9.99, 1.163, 5.606], [4.491, 0.641, 13.177], [2.175, 0.606, 14.639], [6.334, 0.602, 7.396], [10.155, 8.219, 9.616], [8.983, 2.645, 12.317], [7.48, 2.615, 11.714], [0.263, 8.947, 12.189], [8.33, 4.993, 8.099], [7.31, 4.896, 9.363], [0.796, 3.314, 9.099], [5.786, 7.614, 9.961], [8.73, 9.957, 10.872], [10.322, 4.321, 9.863], [10.016, 8.405, 7.987], [2.273, 7.023, 7.216], [2.165, 5.665, 6.318], [7.944, 7.128, 13.327], [5.89, 4.426, 8.682], [10.462, 2.546, 6.395], [2.137, 4.033, 8.387], [7.879, 7.685, 6.173], [2.56, 3.582, 11.322], [8.198, 4.75, 6.482], [9.816, 9.944, 7.486], [5.176, 10.099, 6.844], [4.969, 8.501, 7.066], [7.59, 0.715, 6.378], [4.751, 2.268, 13.032], [6.964, 6.466, 9.807], [8.616, 7.689, 7.61], [3.946, 2.874, 11.721], [1.483, 4.933, 13.813], [9.608, 8.611, 11.104], [2.608, 6.528, 8.741], [7.588, 3.97, 10.673], [9.007, 10.452, 6.161], [3.821, 3.812, 18.778], [4.563, 6.879, 10.736], [7.23, 10.294, 10.332], [2.922, 8.94, 13.204], [3.49, 7.952, 6.622], [7.637, 8.962, 15.758], [0.601, 5.982, 13.026], [6.995, 1.27, 10.942], [4.228, 2.864, 14.398], [8.546, 9.016, 5.409], [2.904, 5.476, 14.341], [6.987, 0.029, 8.761], [0.841, 7.789, 7.265], [8.214, 6.169, 5.639], [1.482, 3.083, 6.034], [4.158, 9.449, 15.328], [3.475, 10.257, 14.11], [6.249, 7.796, 6.328], [5.566, 3.624, 7.283], [3.0, 6.636, 10.308], [7.452, 0.021, 15.487], [1.671, 2.625, 10.339], [2.477, 4.132, 6.803], [10.492, 2.224, 7.978], [6.297, 2.758, 12.798], [6.355, 8.965, 10.692], [1.854, 0.27, 11.782], [8.48, 8.04, 14.641], [5.664, 2.043, 7.596], [4.088, 3.887, 6.655], [4.992, 8.235, 8.655], [1.879, 9.172, 11.936], [6.736, 4.058, 6.235], [2.256, 7.957, 10.91], [9.41, 3.754, 6.052], [3.574, 0.384, 22.577], [7.834, 9.022, 19.106], [2.162, 5.641, 23.062], [9.648, 8.349, 19.572], [6.982, 9.098, 21.009], [8.783, 2.142, 24.542], [8.785, 9.138, 24.543], [8.248, 6.212, 17.847], [1.047, 0.391, 22.777], [6.298, 3.892, 22.777], [0.725, 9.142, 24.589], [0.492, 3.655, 16.853], [10.079, 0.39, 24.169], [6.421, 7.584, 13.132], [9.11, 3.63, 17.522], [2.163, 9.141, 23.062], [9.821, 5.668, 20.2], [8.784, 5.642, 24.544], [6.18, 7.646, 18.958], [2.71, 5.599, 18.935], [8.64, 0.317, 19.323], [0.749, 1.045, 18.568], [6.352, 4.346, 18.565], [1.61, 3.61, 12.695], [8.305, 4.693, 19.248], [0.321, 3.94, 20.762], [8.826, 7.385, 22.584], [3.533, 9.138, 24.535], [8.827, 0.386, 22.586], [0.724, 2.142, 24.59], [5.362, 7.465, 20.794], [1.331, 9.184, 21.051], [1.512, 0.536, 16.682], [6.299, 0.393, 22.776], [3.573, 3.888, 22.579], [1.045, 3.891, 22.774], [4.826, 7.391, 24.164], [1.641, 7.329, 18.984], [7.414, 9.142, 23.07], [2.161, 2.142, 23.062], [8.585, 8.999, 17.132], [5.972, 2.141, 24.59], [1.774, 5.623, 20.974], [4.136, 6.447, 17.673], [6.148, 10.442, 18.716], [4.826, 0.39, 24.162], [10.079, 3.89, 24.168], [2.574, 2.141, 19.061], [1.514, 2.149, 20.936], [1.048, 7.39, 22.776], [6.3, 7.392, 22.779], [5.359, 3.861, 20.302], [4.826, 3.89, 24.163], [5.973, 5.64, 24.591], [4.379, 5.772, 20.346], [6.272, 6.23, 17.362], [3.216, 0.527, 17.945], [7.413, 2.142, 23.069], [3.531, 2.139, 24.532], [3.533, 5.642, 24.534], [0.726, 5.64, 24.588], [10.078, 7.39, 24.168], [6.626, 2.21, 20.923], [0.537, 7.398, 20.63], [3.575, 7.386, 22.577], [4.24, 1.9, 20.248], [4.394, 9.118, 20.381], [8.824, 3.889, 22.586], [7.414, 5.642, 23.071], [5.973, 9.143, 24.59], [5.564, 0.435, 20.564], [6.993, 5.406, 20.864], [9.257, 3.055, 20.064], [2.688, 5.164, 10.949], [1.271, 3.888, 18.998], [5.695, 5.5, 15.641], [10.473, 0.383, 20.506], [9.59, 4.973, 11.887], [3.892, 4.125, 16.109], [8.403, 1.309, 17.266], [4.266, 9.058, 17.766], [8.194, 5.566, 13.424], [0.033, 7.41, 17.172], [1.521, 5.426, 17.084], [8.784, 7.421, 11.853], [1.371, 9.088, 16.706], [0.613, 4.076, 14.9], [4.639, 7.229, 14.302], [10.373, 1.565, 15.956], [2.211, 2.585, 16.935], [0.461, 1.463, 13.178], [6.321, 8.068, 16.247]]}, "structure_after_r2SCAN": {"cell_angstrom": [10.5, 10.5, 30.0], "elements": "O O O Si O O Si O O Si Si Si O O Si Si O Si O Si O Si Si Si O O Si O Si O O O Si Si O O Si O O Si O O Si O O O O O O O O O O Si O Si Si O O Si O O O O O O O O Si O O O O Hf Hf O O O O O O O O Hf Hf O O Hf O O O Hf O O O O Hf Hf O O O O Hf O Hf O O O Hf O Hf Hf O O O O O Hf Hf Hf O O O Hf Hf O O Hf O Hf O O O Hf O Hf O O O O Hf O Hf O O O O O Sm Sm La La La O La O O O O La O O La O", "tags": "01101111001111000100001000001101110101111011110100001100111001111000101021211221222121121211111111222211122221221211122112212211122222112112221111111111111111111111", "positions_angstrom": [[9.99, 1.163, 5.606], [4.561, 0.508, 12.972], [2.259, 0.505, 14.483], [6.334, 0.602, 7.396], [10.176, 8.218, 9.601], [8.982, 2.574, 12.286], [7.483, 2.593, 11.678], [0.245, 8.907, 12.192], [8.33, 4.993, 8.099], [7.31, 4.896, 9.363], [0.808, 3.283, 9.066], [5.771, 7.611, 9.968], [8.709, 9.898, 10.869], [10.337, 4.297, 9.798], [10.016, 8.405, 7.987], [2.273, 7.023, 7.216], [2.165, 5.665, 6.318], [7.968, 7.032, 13.216], [5.89, 4.426, 8.682], [10.462, 2.546, 6.395], [2.137, 4.033, 8.387], [7.879, 7.685, 6.173], [2.575, 3.52, 11.247], [8.198, 4.75, 6.482], [9.816, 9.944, 7.486], [5.176, 10.099, 6.844], [4.969, 8.501, 7.066], [7.59, 0.715, 6.378], [4.777, 2.145, 12.939], [6.94, 6.46, 9.804], [8.616, 7.689, 7.61], [3.94, 2.801, 11.679], [1.559, 4.854, 13.753], [9.607, 8.565, 11.083], [2.608, 6.528, 8.741], [7.598, 3.94, 10.648], [9.007, 10.452, 6.161], [3.828, 3.666, 18.591], [4.54, 6.888, 10.75], [7.22, 10.27, 10.327], [2.949, 8.847, 13.091], [3.49, 7.952, 6.622], [7.644, 8.866, 15.571], [0.74, 6.02, 13.072], [6.993, 1.244, 10.93], [4.248, 2.596, 14.354], [8.546, 9.016, 5.409], [3.029, 5.263, 14.233], [6.987, 0.029, 8.761], [0.841, 7.789, 7.265], [8.214, 6.169, 5.639], [1.482, 3.083, 6.034], [4.244, 9.353, 15.161], [3.554, 10.159, 13.95], [6.249, 7.796, 6.328], [5.566, 3.624, 7.283], [2.997, 6.594, 10.294], [7.404, -0.088, 15.279], [1.69, 2.559, 10.27], [2.477, 4.132, 6.803], [10.492, 2.224, 7.978], [6.293, 2.741, 12.756], [6.326, 8.964, 10.694], [1.854, 0.184, 11.673], [8.521, 8.002, 14.462], [5.664, 2.043, 7.596], [4.088, 3.887, 6.655], [4.992, 8.235, 8.655], [1.858, 9.099, 11.877], [6.736, 4.058, 6.235], [2.174, 7.867, 10.868], [9.41, 3.754, 6.052], [3.599, 0.232, 22.351], [7.845, 8.892, 18.876], [2.187, 5.488, 22.836], [9.672, 8.312, 19.44], [7.021, 8.951, 20.789], [8.807, 1.99, 24.316], [8.809, 8.986, 24.317], [8.288, 6.108, 17.668], [1.072, 0.239, 22.551], [6.323, 3.74, 22.551], [0.75, 8.99, 24.363], [0.531, 3.489, 16.687], [10.103, 0.238, 23.943], [6.446, 7.45, 12.978], [9.129, 3.506, 17.303], [2.188, 8.988, 22.836], [9.856, 5.53, 19.972], [8.808, 5.49, 24.318], [6.2, 7.51, 18.742], [2.723, 5.467, 18.722], [8.569, 0.215, 19.058], [0.726, 0.976, 18.3], [6.377, 4.205, 18.341], [1.572, 3.59, 12.57], [8.341, 4.552, 19.037], [0.354, 3.796, 20.537], [8.851, 7.233, 22.359], [3.558, 8.986, 24.309], [8.851, 0.234, 22.36], [0.749, 1.99, 24.364], [5.401, 7.308, 20.583], [1.43, 9.009, 20.834], [1.543, 0.385, 16.474], [6.324, 0.241, 22.551], [3.598, 3.736, 22.353], [1.07, 3.738, 22.548], [4.851, 7.238, 23.938], [1.624, 7.174, 18.735], [7.439, 8.99, 22.844], [2.186, 1.99, 22.836], [8.613, 8.907, 16.922], [5.997, 1.989, 24.364], [1.804, 5.48, 20.747], [4.17, 6.3, 17.458], [6.131, 10.274, 18.494], [4.85, 0.238, 23.936], [10.103, 3.738, 23.942], [2.596, 1.986, 18.854], [1.561, 2.017, 20.719], [1.072, 7.238, 22.55], [6.324, 7.24, 22.553], [5.374, 3.708, 20.081], [4.851, 3.738, 23.937], [5.998, 5.488, 24.365], [4.406, 5.628, 20.133], [6.318, 6.097, 17.161], [3.192, 0.346, 17.776], [7.438, 1.99, 22.843], [3.556, 1.987, 24.306], [3.558, 5.49, 24.308], [0.751, 5.488, 24.363], [10.103, 7.238, 23.942], [6.648, 2.073, 20.71], [0.565, 7.267, 20.404], [3.6, 7.234, 22.351], [4.277, 1.743, 20.016], [4.435, 8.968, 20.196], [8.848, 3.737, 22.36], [7.438, 5.489, 22.845], [5.997, 8.991, 24.364], [5.591, 0.282, 20.348], [7.022, 5.271, 20.648], [9.288, 2.916, 19.852], [2.728, 5.101, 10.896], [1.292, 3.746, 18.775], [5.755, 5.358, 15.449], [10.448, 0.21, 20.267], [9.722, 4.87, 11.903], [3.996, 3.954, 16.009], [8.392, 1.199, 16.996], [4.304, 8.902, 17.57], [8.251, 5.493, 13.432], [0.048, 7.245, 16.884], [1.552, 5.276, 16.874], [8.821, 7.319, 11.769], [1.374, 8.94, 16.455], [0.624, 3.963, 14.749], [4.66, 7.094, 14.14], [10.413, 1.41, 15.689], [2.256, 2.434, 16.736], [0.461, 1.366, 13.109], [6.362, 7.93, 16.053]]}, "notes_on_the_results": {"known_limit": "Where our DFT code holds a lanthanide's 4f shell in the core, it uses pslibrary's PAW files with an added f projector. That projector was set by agreement with VASP, so a repeat in VASP isn't wholly independent. "}, "run_times": ["melt and quench of 2 cells with the learned potential PET-MAD, 64 runs (164 atoms): 2,258 to 6,462 s each on 4 vCPUs (AMD EPYC, Intel Xeon).", "r²SCAN relaxation in our DFT code, 128 runs (164 atoms): 135 to 974 s each on 16 vCPUs (AMD EPYC, Intel Xeon).", "HSE06 single point in our DFT code, 4 runs (164 atoms): 419 to 680 s each on 16 vCPUs (AMD EPYC, Intel Xeon)."]}